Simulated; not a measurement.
{"formula": "CsReO4", "space_group": "I4_1/amd", "property": "infrared spectrum", "method": {"name": "r²SCAN, from the harmonic vibrations at Γ and the Born charges", "program": "dft", "known_error": "In our tests of r²SCAN on 200 measured infrared and Raman lines of 41 crystals, half of the frequencies were within 1.6% and nine in ten within 7%, soft ones worst, but no intensity was compared with a measurement."}, "notes": ["By symmetry, the optical modes are 2A1g + 4B1g + B2g + 5Eg, seen in Raman spectra alone; 3A2u + 4Eu, seen in infrared spectra alone; and A1u + A2g + B1u + 2B2u, seen in neither.", "Only a few kinds of bond are examined in naming a mode's motion, so it may also stretch others.", "The lines are at their harmonic, transverse frequencies, and a negative one is imaginary. Stability away from Γ wasn't calculated. Intensities are areas, averaged over directions and for a mole of the formula as it's written. A relative one has the largest as 100, and is null where symmetry forbids the line. Brackets give the direction of the field that is absorbed. Only the main shares of the kinetic energy are given.", "The values leave out spin–orbit coupling.", "The remaining notes are on the crystal's structure and ground state.", "A real form can lie above another if it is made at high pressure or temperature. DFT can also misrank two forms, as r²SCAN puts rutile above anatase, and hcp Co above bcc.", "The gap in r²SCAN is typically 20 to 30% too narrow, by our tests."], "caution": "The crystal's structure or ground state is in some doubt; see the notes after the results.", "structure": {"origin_choice": 2, "cell": {"a": 5.912, "c": 14.749}, "sites": [["Cs", "4a", 0, 0.75, 0.125], ["Re", "4b", 0, 0.25, 0.375], ["O", "16h", 0, 0.0101, 0.3079]], "relaxed_in": "r²SCAN", "starting_structure": "a calculated one from the Materials Project"}, "values": {"infrared_active_lines": 7, "strongest_line_cm-1": null, "as_calculated_for_the_unstable_structure": {"strongest_line_cm-1": 931, "its_intensity_km_per_mol": 949, "total_intensity_km_per_mol": 1578, "highest_polar_longitudinal_frequency_cm-1": 972, "lines": [{"frequency_cm-1": -49, "symmetry": "A2g", "relative_intensity": null, "raman_active": false, "kinetic_energy": "O 100%", "motion": "turns ReO₄ groups"}, {"frequency_cm-1": -40, "symmetry": "Eg", "relative_intensity": null, "raman_active": true, "kinetic_energy": "O 64%, Re 28%"}, {"frequency_cm-1": 31, "symmetry": "Eu (⊥ c)", "relative_intensity": 0, "raman_active": false, "kinetic_energy": "O 94%", "motion": "turns ReO₄ groups"}, {"frequency_cm-1": 35, "symmetry": "B1g", "relative_intensity": null, "raman_active": true, "kinetic_energy": "Re 57%, Cs 25%, O 18%", "motion": "shifts ReO₄ groups"}, {"frequency_cm-1": 47, "symmetry": "Eg", "relative_intensity": null, "raman_active": true, "kinetic_energy": "Cs 82%"}, {"frequency_cm-1": 56, "symmetry": "Eu (⊥ c)", "relative_intensity": 5, "raman_active": false, "kinetic_energy": "Cs 61%, Re 23%, O 16%"}, {"frequency_cm-1": 67, "symmetry": "Eg", "relative_intensity": null, "raman_active": true, "kinetic_energy": "O 56%, Re 33%"}, {"frequency_cm-1": 77, "symmetry": "A2u (∥ c)", "relative_intensity": 3, "raman_active": false, "kinetic_energy": "Cs 65%, Re 27%"}, {"frequency_cm-1": 82, "symmetry": "B1g", "relative_intensity": null, "raman_active": true, "kinetic_energy": "Cs 75%, Re 19%"}, {"frequency_cm-1": 88, "symmetry": "B1u", "relative_intensity": null, "raman_active": false, "kinetic_energy": "O 100%", "motion": "turns ReO₄ groups"}, {"frequency_cm-1": 324, "symmetry": "Eu (⊥ c)", "relative_intensity": 5, "raman_active": false, "kinetic_energy": "O 85%, Re 15%", "motion": "bends ReO₄ groups"}, {"frequency_cm-1": 325, "symmetry": "A2u (∥ c)", "relative_intensity": 4, "raman_active": false, "kinetic_energy": "O 86%", "motion": "bends ReO₄ groups"}, {"frequency_cm-1": 331, "symmetry": "B2g", "relative_intensity": null, "raman_active": true, "kinetic_energy": "O 100%", "motion": "bends ReO₄ groups"}, {"frequency_cm-1": 338, "symmetry": "A1g", "relative_intensity": null, "raman_active": true, "kinetic_energy": "O 100%", "motion": "bends ReO₄ groups"}, {"frequency_cm-1": 339, "symmetry": "Eg", "relative_intensity": null, "raman_active": true, "kinetic_energy": "O 86%", "motion": "bends ReO₄ groups"}, {"frequency_cm-1": 342, "symmetry": "B1g", "relative_intensity": null, "raman_active": true, "kinetic_energy": "O 87%", "motion": "bends ReO₄ groups"}, {"frequency_cm-1": 342, "symmetry": "A1u", "relative_intensity": null, "raman_active": false, "kinetic_energy": "O 100%", "motion": "bends ReO₄ groups"}, {"frequency_cm-1": 346, "symmetry": "B2u", "relative_intensity": null, "raman_active": false, "kinetic_energy": "O 100%", "motion": "bends ReO₄ groups"}, {"frequency_cm-1": 916, "symmetry": "Eg", "relative_intensity": null, "raman_active": true, "kinetic_energy": "O 88%", "motion": "stretches Re–O antisymmetrically"}, {"frequency_cm-1": 931, "symmetry": "Eu (⊥ c)", "relative_intensity": 100, "raman_active": false, "kinetic_energy": "O 88%", "motion": "stretches Re–O antisymmetrically"}, {"frequency_cm-1": 933, "symmetry": "A2u (∥ c)", "relative_intensity": 49, "raman_active": false, "kinetic_energy": "O 89%", "motion": "stretches Re–O antisymmetrically"}, {"frequency_cm-1": 951, "symmetry": "B1g", "relative_intensity": null, "raman_active": true, "kinetic_energy": "O 89%", "motion": "stretches Re–O antisymmetrically"}, {"frequency_cm-1": 1005, "symmetry": "B2u", "relative_intensity": null, "raman_active": false, "kinetic_energy": "O 100%", "motion": "stretches Re–O symmetrically"}, {"frequency_cm-1": 1005, "symmetry": "A1g", "relative_intensity": null, "raman_active": true, "kinetic_energy": "O 100%", "motion": "stretches Re–O symmetrically"}]}}, "ground_state": {"method": "r²SCAN", "program": "dft", "energy_above_hull_meV_per_atom": 10, "magnetic_order": "none"}, "notes_on_the_results": {"notes": ["No line or strength counts as a value, since the structure is unstable.", "The Born charges, as means over directions and each element's atoms, are 1.45 for Cs, 3.01 for Re and −1.11 for O. A line's dipole needn't follow from the mean Born charges, since their principal values run from −2.26 to −0.54 for O.", "An imaginary frequency means that in r²SCAN the crystal would distort along that vibration. Moving the atoms along the vibration at 49i cm⁻¹ would lower the space group to I4_1/a.", "The remaining notes are on the crystal's structure and ground state.", "The crystal lies 10 meV per atom above another structure of this formula, one from the Materials Project in space group Pnma."]}, "run_times": {"this_property": ["r²SCAN DFPT Γ-point phonons, permittivity and Born charges with their ground state (12 atoms, 32 k-points, further k-points of its own for the field's response): 56 s on 4 vCPUs (Intel Xeon 6975P-C)."]}}